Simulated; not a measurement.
{"formula": "KLiPbF6", "space_group": "P-31c", "property": "electric field gradients and quadrupole couplings", "method": {"name": "r²SCAN", "program": "dft", "known_error": "In our tests on 74 crystals, 83 quadrupole couplings of various elements lay typically 10% from the measured ones, and within 25% four times in five, though small ones can be far off."}, "notes": ["The gradients are for atoms at rest. Vzz is the tensor's principal value of largest size. A coupling is the size of eQVzz/h, for the isotope's tabulated quadrupole moment Q (Stone, IAEA, INDC(NDS)-0833, 2021).", "Spin–orbit coupling is left out, which can move the gradients at and beside Pb. In our tests it moved some heavy elements' by next to nothing, and Bi's in Bi₂Se₃ by over half.", "We haven't compared a gradient at Pb with measurement, so the known error doesn't cover it.", "The remaining notes are on the crystal's structure and ground state.", "The gap of a halide in r²SCAN is typically 25 to 35% too narrow, by our tests."], "structure": {"cell": {"a": 5.433, "c": 11.491}, "sites": [["K", "2b", 0, 0, 0], ["Li", "2c", "1/3", "2/3", 0.25], ["Pb", "2d", "2/3", "1/3", 0.25], ["F", "12i", 0.0048, 0.3747, 0.1508]], "relaxed_in": "r²SCAN", "starting_structure": "a calculated one from the Alexandria database"}, "values": {"sites": {"K": {"Vzz_1e21_V_per_m2": -1.24, "asymmetry": 0.0, "isotope": "39K", "quadrupole_coupling_size_MHz": 1.81, "highest_NQR_line_MHz": 0.905}, "Li": {"Vzz_1e21_V_per_m2": -0.046, "asymmetry": 0.0, "Vzz_axis": "along c", "isotope": "7Li", "quadrupole_coupling_size_MHz": 0.044, "highest_NQR_line_MHz": 0.022}, "Pb": {"Vzz_1e21_V_per_m2": 6.82, "asymmetry": 0.0}, "F": {"Vzz_1e21_V_per_m2": 12.7, "asymmetry": 0.14}}}, "ground_state": {"method": "r²SCAN", "program": "dft", "energy_above_hull_meV_per_atom": 16, "magnetic_order": "none"}, "run_times": {"this_property": ["r²SCAN single point with electric field gradients (18 atoms, 196 k-points): 16 s on 4 vCPUs (Intel Xeon)."]}}